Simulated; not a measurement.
{"formula": "BaCuAl", "space_group": "P4/nmm", "property": "optical response and colour of a metal", "method": {"name": "r²SCAN+rVV10", "program": "dft", "known_error": "In our tests on 21 metals, its reflectance near 633 nm missed the measured one by 4 percentage points in the median, but by 19 to 28 in copper, TiN and AuAl₂, and in an earlier test by 38 in VN."}, "notes": ["The spectrum is that of independent particles, without local fields or spin–orbit coupling. The free electrons' damping isn't calculated, but taken as 0.1 eV. The transitions between bands are smeared by 0.1 eV, and their lifetimes, which would smooth peaks and dips, are left out.", "A reflectance is a flat surface's at normal incidence, and the colour is that of its mirror reflection in daylight. They and ε are means over polarisations. The film is free-standing and has that mean ε, and the sunlight is AM1.5G. The sphere is far smaller than the wavelength, and a value for a range is a mean over photon energy. The dip is the lowest clear local minimum from 390 to 750 nm, and its place is only rough.", "r²SCAN+rVV10 puts the filled d bands of Cu too high, so any transitions from them begin too low, in a true metal by some tenths of an eV. These are the figures of the magnetic order that is given, and can change much with that order. The plasma energy and colour can be far off if the moments are false. Local fields would change ε most for light polarised perpendicular to its layers.", "The lowest plasmon is taken as the first energy at which ε₁ rises through zero with an ε₂ under 2, or under 5 if that zero is sharp. The strongest peak of energy loss can lie far higher. Over 8 eV ε₁ often grazes zero, so the plasmon can be many eV wide, and another zero could have counted. Its energy hasn't been tested against measurement."], "caution": "The crystal's structure or ground state is in some doubt; see the notes after the results.", "values": {"unscreened_plasma_energy_of_free_electrons_eV": 3.98, "least_unscreened_plasma_energy_over_polarisations_eV": 2.07, "polarisation_of_plasmon_and_onset": "across c", "lowest_plasmon_eV": 9.52, "interband_onset_eV": null, "reflectance_percent": {"450 nm": 49, "550 nm": 51, "633 nm": 62, "650 nm": 64}, "permittivity_at_633_nm": {"ε1": -6.2, "ε2": 9.6}, "dip_in_reflectance": {"wavelength_nm": 420, "reflectance_percent": 45}, "interband_ε2": {"0.5 eV": 43, "0.75 eV": 41, "1 eV": 26, "1.25 eV": 21, "1.5 eV": 19, "2 eV": 8.9, "3 eV": 8.8, "5 eV": 4.2}, "plasmonic_quality_−ε1/ε2_at_633_nm": 0.65, "colour_CIELAB": {"L*": 78, "a*": 6, "b*": 5, "C*": 8}, "sunlight_absorbed_by_an_opaque_piece_percent": 40, "daylight_through_a_10_nm_film_percent": 42, "width_of_hyperbolic_range_eV": 0.0, "absorption_of_a_small_sphere_in_water_um2_per_um3": {"400 to 700 nm": 28, "700 to 1350 nm": 5.6}, "mean_interband_ε2_from_800_to_2500_nm": 29}, "structure": {"origin_choice": 2, "cell": {"a": 4.201, "c": 9.759}, "sites": [["Ba", "2c", 0.25, 0.25, 0.2987], ["Cu", "2c", 0.25, 0.25, 0.8671], ["Al", "2a", 0.75, 0.25, 0]], "relaxed_in": "r²SCAN+rVV10", "starting_structure": "a calculated one from the Alexandria database"}, "ground_state": {"method": "r²SCAN+rVV10", "program": "dft", "energy_above_hull_meV_per_atom": 56, "magnetic_order": "ferromagnetic", "kind_of_order_is_decided_in_this_method": false}, "notes_on_the_results": {"notes": ["The free electrons' plasma energy is 3.98 eV (4.6 across c and 2.1 along c). The plasmon is given for light polarised across c, where the crystal conducts best. With the transitions between bands, the lowest plasmon lies at 9.52 eV, where that polarisation's ε₁ rises through zero and ε₂, with the free electrons' part, is 0.76.", "Up to 8 eV, the mean ε₂ of the transitions between bands has a local peak of 46 at 0.6 eV. For light polarised across c, the ε₂ of the transitions between bands is already over 1 at 0.3 eV, the lowest energy that is looked at, so no onset is given. A clear window, in which it stays under 1 just above the plasmon, is looked for only where the plasmon lies under 5 eV.", "At 633 nm, by axis, ε is −10 + 7.8i across c and 1.3 + 13i along c. Depending on the polarisation, it reflects 71% across c and 45% along c, a contrast of 26 points.", "The absorption of a small sphere of it in water has no strong, clear peak between 0.5 and 5 eV, but rises to 112 μm² per μm³ by 5 eV. The sphere's plasmon needs ε₁ near −3.5 and a small ε₂.", "From 0.33 eV to 2.54 eV, ε₁ is negative for one polarisation and positive for another, and that is the widest of several such stretches. But to count as hyperbolic it has to be larger in size than ε₂ in both, and no such range is 0.05 eV wide. Within that stretch it comes nearest at 0.48 eV, where ε is −54 + 69i across c and 15 + 30i along c.", "The remaining notes are on the crystal's structure and ground state.", "The magnetic order is undecided, since no order with opposed spins was tried. DFT often gives a metal weak moments that the real one lacks, so this one's may not be real."]}, "run_times": {"this_property": ["r²SCAN+rVV10 single point with independent-particle optics (6 atoms, 576 k-points, 92 bands, k·p interpolation between the k-points, spin-polarised): 1.9 min on 4 vCPUs (AMD EPYC)."]}}